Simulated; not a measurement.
{"film": "amorphous Ga–Zn oxide (Ga:Zn = 2:1)", "defect": "one F in place of an O", "series": "F atoms in place of O in amorphous Ga–Zn oxide (Ga:Zn = 2:1), from site to site", "method": "Plane-wave PAW DFT in our DFT code, at the one k-point (¼, ¼, ¼) and at the film's own fixed lattice. r²SCAN found the structures, with the middle of a smooth cutoff at 330 eV in the searches and then at 540 eV. HSE06, DD-PBE0 and HISS are single points at those structures, at 510 eV. DD-PBE0 has 1/ε∞ = 0.313 of exact exchange, by the film's calculated ε∞, and HISS is a double range-separated hybrid. An even number of electrons was relaxed without spin, and then tested for a lower magnetic state in r²SCAN, but not in the hybrids. \"HSE06, relaxed\" is no single point, but has each structure converged again in HSE06. At each charge DFT relaxed starting structures about the site. Where a first round of those gave a form of the wanted sort, with an even number of electrons, a learned potential proposed more. The lowest form of that sort was taken, which needn't be the lowest in the cell. Where hops were searched, it then settled, step by step, into any lower minimum that it reaches with its charge kept, either over less than 0.2 eV or, if that minimum is no hop away, by a way no higher than its lowest hop. The film wasn't annealed about it. At +1 it's the ion F⁻ at the chosen O's site, or within 2.5 Å of it. At −1, r²SCAN searched for a form that traps two further electrons on metals, of which one lies within 4.2 Å of that site or of the ion. Where there is none, or the level (+1/−1) lies over the conduction edge, it's a shallow donor as far as this search shows, and any such trap is at most metastable. Its starts had the ion at or beside its site, so that form and level are for an ion that has had no time to diffuse away. Parting into a neutral vacancy and a distant ion is often lower, and is estimated apart, where both were calculated. That adds the vacancy's formation energy to that of the added ion that is its cell's lowest in r²SCAN, with no interaction or barrier. Charge 0 wasn't searched, since all three traps of one electron that we tested gave it to the band in a larger cell. A formation energy has the Fermi level at the same method's conduction edge, counts F from ½F₂ and O from ½O₂ at rest, and has Kumagai and Oba's correction for a charge's images. A level (q/q′) is the Fermi level at which those charges' lowest forms tie. Unless they say otherwise, levels are counted from the same method's conduction edge in the perfect cell, with its atoms at rest, so a positive one is in the band. The valence edge is that cell's highest filled level, and a level under it means that the holes would rather be in the band. Two charges' forms may lie at different places, and what is calculated from both then includes the energy of that move. The edges are from a 2×2×2 mesh through Γ. Electrons that spread over more than a quarter of the atoms are the band's, and give no value. Atoms' charges and spins, lengths and harmonic wavenumbers are r²SCAN's, the last with all but the defect's own atoms held. A free energy adds the ideal gases, those atoms' modes and an O₂'s spin states, less the chosen O's three modes for each O of the film that those atoms include or replace, and no other change in the film's vibrations or edges. To see whether the glass itself had relaxed, each of r²SCAN's forms was undone and relaxed, which can miss a gain. A form one hop away wasn't, and may include one. It's the end of a hop that was recorded, and others may end lower. In, Ga and Zn count as bonded to O, F or N within 2.65, 2.35 and 2.5 Å, and to Cl within 0.35 more. Two anions are bonded within 2.1 Å, or 2.3 with Cl. A metal's count of O leaves out an added O₂. Its bond to O is broken or made if it passes that length by 0.15 Å on both sides. Coordinates are in Å from the middle of the defect's anions, or from the O that has most of a lone hole, as are a form's distances to the chosen site and to other forms. The film's change leaves out any atom that is added or taken out, with its bonds.", "film's_making": "The film is modelled by 8 cubic, periodic and stoichiometric cells of 168 atoms, with no surface and no hydrogen of their own. A learned potential cooled each from a melt, at 10 K/ps from 1,900 to 700 K, at no pressure. r²SCAN relaxed the cells to zero pressure, though a cube keeps a shear stress of about 1 GPa, and aged them: it put a vacancy (neutral, and +2) or a proton at each O, or a hydride beside each metal atom, relaxed, undid that and relaxed again, and kept any form that was over 0.04 eV lower with no O–O or metal–metal bond. A wider search can still find lower ones. A sputtered or ALD film isn't made so, and its structure may differ.", "known_errors": "At 30 sites of ten such defects in three compositions, r²SCAN's search was repeated with up to twice the starts and other random shakes. Of their 55 forms, 51 kept their energy within 0.05 eV. The other four differed by 0.3 to 0.5 eV (20 to 35% of r²SCAN's mean gap), two each way, so a search can miss a lower form. The two that fell were among the five traps beside F or Cl, so the level (+1/−1) may well be too high, there by 0.15 eV. In cells four times as large, relaxed again in r²SCAN at the lower cutoff and with no new search, 55 formation energies moved by 0.13 eV, and 39 levels by 0.12 (root mean squares; both about 9% of that gap). Those of charged added O, of two holes and of two trapped electrons moved by up to 0.5. At the same structures, 16 r²SCAN levels differed in VASP by 0.04 eV, and 47 formation energies by 0.08 (root mean squares; 3 and 6% of that gap). From each method's conduction edge, 27 two-electron levels of added O, and of N, F or Cl in an O's place, lay on average 0.60 eV higher in r²SCAN than in the RPA with G₀W₀'s edge, and 0.42 higher in HSE06 (20 and 14% of G₀W₀'s gap). DD-PBE0's and HISS's differed from the RPA's by 2 and 4% of it (root mean squares).", "lab_check": "No energy or level of this defect in an amorphous film was compared with a measurement, so those and their trends with composition are unchecked. In crystals, the enthalpies of making ZnF₂ and GaF₃ from their metals' oxides and F₂, with O₂ given off, were compared with measured ones, at 298 K and with r²SCAN's harmonic modes. HSE06's were 2.5% off (0.05 eV for each F; a root mean square), within our bar of 0.2 eV, r²SCAN's and DD-PBE0's 3%, and HISS's 6%. In crystalline In₂O₃ and ZnO, r²SCAN's search found no form that traps further electrons. That agrees with measured films of In₂O₃ and (Mg,Zn)O, in which F is a shallow donor, though most of their F gives no carrier. HSE06's gap of amorphous InGaZnO₄ is 21% under measured ones, and DD-PBE0's and HISS's are 8 to 9% over.", "cell": {"atoms": "Ga48 Zn24 O96", "side_Å": 12.79, "film's_density_g/cm³": 5.08}, "site": "cell 5, site 118 (Ga2Zn2), an O that was chosen at random, apart from its cell's others", "that_O_in_the_perfect_film": {"its_metals_(and_how_many_O_each_has)": "Ga at 1.85 Å (4 O), Ga at 1.92 Å (5 O), Zn at 2.20 Å (6 O), Zn at 2.24 Å (4 O)", "Bader_charge_e": -1.31, "electron's_potential_energy_over_the_mean_at_O_eV": 0.17, "atoms_within_3.5_Å_of_it_xyz": "O 0.00 0.00 0.00; Ga -0.82 -0.25 1.64; Ga -1.62 -0.42 -0.95; Zn 0.68 2.04 -0.45; Zn 1.86 -0.53 -1.14; O -2.40 0.30 0.82; O 1.35 1.10 -2.03; Zn 0.80 -2.60 0.81; O -0.79 -0.83 -2.63; O 1.37 -2.38 -1.05; O -0.91 -2.10 1.93; O 2.27 1.49 1.36; O 1.85 -1.44 2.01; O -2.23 -2.13 -0.44; O -0.32 0.70 3.09; Ga 0.14 0.60 -3.32; O 0.29 3.15 1.27; Ga 3.09 -0.15 1.51; O -1.08 3.16 -0.94"}, "cell's_gap_eV": {"r²SCAN": 2.04, "HSE06": 3.27, "DD-PBE0": 4.62, "HISS": 4.23, "HSE06, relaxed": 3.29}, "calculated_static_permittivity_in_the_correction": 10.4, "charges": [{"charge": "+1", "starting_structures": "21", "it_is": "a fluoride ion", "its_anions": [{"atom": "F", "its_metals_(and_how_many_O_each_has)": "Ga at 1.90 Å (3 O), Ga at 2.10 Å (4 O)", "Bader_charge_e": -0.8}], "from_the_chosen_site_Å": 0.25, "film's_change": {"furthest_move": "Zn by 0.25 Å"}, "atoms_within_3.5_Å_xyz": "F 0.00 0.00 0.00; Ga -0.96 -0.10 1.63; Ga -1.76 -0.25 -1.11; O -2.33 0.57 0.60; Zn 2.09 -0.35 -1.35; Zn 0.86 -2.37 0.70; Zn 0.76 2.48 -0.64; O 1.27 1.25 -2.00; O -0.92 -1.91 1.82; O 1.43 -2.13 -1.17; O -0.80 -0.60 -2.66; O 1.86 -1.19 1.90; O -2.25 -1.94 -0.53; O 2.30 1.73 1.23; O -0.36 0.90 2.98; Ga 3.11 0.08 1.40; Ga 0.13 0.82 -3.38", "its_own_atoms'_wavenumbers_cm⁻¹": [463, 268, 194], "formation_energy_eV": {"r²SCAN": -0.38, "HSE06": -0.13, "DD-PBE0": 0.4, "HISS": 0.19, "HSE06, relaxed": -0.11}, "of_which_the_images'_correction_in_r²SCAN_eV": 0.15, "to_add_for_a_free_energy_eV": {"against": "1 bar of F₂ and 0.2 bar of O₂", "100 °C": -0.06, "250 °C": -0.09, "400 °C": -0.12}}, {"charge": "−1", "starting_structures": "46, of which 28 shared their charge with a band, or had no bond to hold it", "it_is": "a fluoride ion, with two electrons trapped near it", "its_anions": [{"atom": "F", "its_metals_(and_how_many_O_each_has)": "Ga at 1.84 Å (4 O), Zn at 2.11 Å (5 O)", "Bader_charge_e": -0.79}], "trapped_electrons": {"of_the_highest_filled_level": "Ga with 3 O has 26% (and gains 0.86 e), Zn with 3 O has 19% (and gains 0.37 e)", "closest_of_those_metals": "Ga–Zn at 2.37 Å, against 3.70 in the perfect film"}, "from_the_chosen_site_Å": 0.95, "film's_change": {"furthest_move": "Ga by 2.23 Å", "move_over_0.5_Å": "5 Ga, 5 Zn and 7 O", "bonds_broken": "6 Ga–O and 4 Zn–O", "bonds_made": "6 Ga–O and 4 Zn–O"}, "atoms_within_3.5_Å_xyz": "F 0.00 0.00 0.00; Ga -0.69 -1.06 1.34; Zn 1.44 1.44 -0.56; Ga 1.22 -1.81 -1.13; O 1.90 -0.04 -1.86; O 0.38 -0.09 2.75; O -0.32 2.68 -1.10; O 0.98 2.50 1.19; O -1.58 -2.48 -0.14; O -2.25 -0.39 1.88; O -0.10 -1.62 -2.53; O -2.55 0.29 -1.65; O 2.84 0.70 1.16; Ga 1.65 1.36 2.53; O -0.27 -2.76 2.01; Ga 0.71 -0.19 -3.37; Ga -0.60 3.39 0.61", "its_own_atoms'_wavenumbers_cm⁻¹": [487, 216, 188], "trapped_electrons'_Kohn–Sham_level_from_the_conduction_edge_eV": {"r²SCAN": -0.92, "HSE06": -1.67, "DD-PBE0": -2.85, "HISS": -2.3, "HSE06, relaxed": -1.66}, "formation_energy_eV": {"r²SCAN": 1.38, "HSE06": 1.24, "DD-PBE0": 0.8, "HISS": 1.21, "HSE06, relaxed": 1.21}, "of_which_the_images'_correction_in_r²SCAN_eV": 0.1, "to_add_for_a_free_energy_eV": {"against": "1 bar of F₂ and 0.2 bar of O₂"}}], "between_the_charges'_forms_in_r²SCAN_Å": {"+1 and −1": 1.1}, "levels_from_the_conduction_edge_eV": {"(+1/−1)": {"r²SCAN": 0.88, "HSE06": 0.68, "DD-PBE0": 0.2, "HISS": 0.51, "HSE06, relaxed": 0.66}}, "stablest_of_these_charges_at_the_conduction_edge,_before_any_hop": {"r²SCAN": "+1", "HSE06": "+1", "DD-PBE0": "+1", "HISS": "+1", "HSE06, relaxed": "+1"}, "those_methods_agree_on_it": true, "notes": ["At charge −1, the film doesn't go back once the defect is undone, but in r²SCAN stays 1.24 eV over where it began.", "In r²SCAN, HSE06, DD-PBE0, HISS and relaxed HSE06 it's a shallow donor here, unless the ion can leave its site behind, and this form at −1 is at most metastable."], "note_on_the_runs": "A run of rough relaxations has up to four, with the time of all and the steps of the longest.", "run_times": ["rough r²SCAN relaxations of a search, in our DFT code, 30 runs (168 atoms): 62 to 4,973 s each on 4 vCPUs (AMD EPYC, Intel Xeon).", "relaxations with a learned potential, and not DFT (168 atoms): 5 s on one shared H100.", "r²SCAN relaxation and single point, in our DFT code, 4 runs (168 atoms): 164 to 456 s each on 8 vCPUs (AMD EPYC, AMD EPYC 9755, Intel Xeon).", "single points in HSE06, DD-PBE0, HISS, with the search for lower states, in our DFT code, 3 runs (168 atoms): 38 to 46 s each on one H100.", "HSE06 relaxation and single point, in our DFT code, 3 runs (168 atoms): 23 to 30 s each on one H100.", "r²SCAN force constants by finite differences, in our DFT code, 3 runs (168 atoms): 153 to 400 s each on 8 vCPUs (AMD EPYC, Intel Xeon).", "the molecule F₂ in each method, with its modes, in our DFT code (2 atoms): 292 s on 8 vCPUs (AMD EPYC).", "the molecule O₂ in each method, in our DFT code (2 atoms): 43 s on one H200.", "single points in r²SCAN, HSE06, DD-PBE0, HISS, with the search for lower states, in our DFT code (168 atoms): 124 s on one H100.", "single points in HSE06, with the search for lower states, in our DFT code (168 atoms): 37 s on one H100."]}